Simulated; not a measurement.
{"formula": "Al2SiO5", "space_group": "P-1", "property": "point defect", "of": {"defect": "Ti on Al's site", "site": ["Al", "2i", 0.4504, 0.7028, 0.6988]}, "method": {"name": "HSE06 supercell at one k-point, with the atoms relaxed from where r²SCAN left them after a search in PBEsol, and corrected for its size, with r²SCAN's changes of energy in a larger supercell of 224 atoms", "program": "VASP 6.6.1, with our DFT code for the band gap and the permittivities, and pydefect 0.10.1 for the correction", "known_error": "Twelve levels of V to Ni in five semiconductors, none an oxide or halide, lay 0.2 eV too near the valence band on average and up to 0.75; those tests had no larger supercell and no relaxation in the hybrid."}, "notes": ["Where Ti has a partly filled d or f shell, its levels are less sure, since its starting structures and spins come from semilocal functionals, and a hybrid too can misplace such a shell.", "Each charge's spin was chosen at a k-point that splits degenerate levels, and in PBEsol unless another came close there, so a higher one may be the true one. Only the nearest neighbours are listed, so longer bonds may be left out. An element's sites are numbered in the order in which the structure lists them.", "The remaining notes are on the crystal's structure and ground state.", "The gap in r²SCAN is typically 20 to 30% too narrow, by our tests."], "caution": "Some of these results are doubtful; see the notes after them.", "values": {"host_band_gap_eV": 7.72, "stable_charges": [1, 0, -1], "transition_levels": [{"charges": "+1/0", "above_valence_band_eV": 3.41, "below_conduction_band_eV": 4.31}, {"charges": "0/-1", "above_valence_band_eV": 6.03, "below_conduction_band_eV": 1.69}], "capture_of_a_carrier": {"charge_before": 1, "captures": "electron", "zero_phonon_line_eV": 4.31, "relaxation_energy_eV": 1.28, "mean_phonon_energy_meV": 99, "huang_rhys_factor": 12.9, "classical_barrier_to_nonradiative_capture_eV": 1.8, "emission_peak_if_radiative_eV": 3.03, "emission_width_at_300_K_eV": 0.85}}, "structure": {"cell": {"a": 5.572, "b": 7.126, "c": 7.851, "alpha": 74, "beta": 89.98, "gamma": 78.88}, "sites": [["Al", "2i", 0.042, 0.3246, 0.296], ["Al", "2i", 0.1405, 0.9004, 0.3864], ["Al", "2i", 0.3357, 0.1115, 0.083], ["Al", "2i", 0.4504, 0.7028, 0.6988], ["Si", "2i", 0.2065, 0.7037, 0.065], ["Si", "2i", 0.3106, 0.2912, 0.6684], ["O", "2i", 0.0344, 0.2911, 0.0533], ["O", "2i", 0.0711, 0.2823, 0.5547], ["O", "2i", 0.1392, 0.8785, 0.6307], ["O", "2i", 0.1669, 0.8914, 0.1524], ["O", "2i", 0.2558, 0.4983, 0.2309], ["O", "2i", 0.2555, 0.501, 0.7249], ["O", "2i", 0.3192, 0.1223, 0.3151], ["O", "2i", 0.3711, 0.1094, 0.8532], ["O", "2i", 0.4352, 0.7167, 0.9354], ["O", "2i", 0.4549, 0.7249, 0.4546]], "relaxed_in": "r²SCAN", "starting_structure": "a measured one from the Crystallography Open Database"}, "ground_state": {"method": "r²SCAN", "program": "our DFT code", "energy_above_hull_meV_per_atom": 0, "magnetic_order": "none"}, "notes_on_the_results": {"notes": ["Charges from +1 to −3 were calculated, in a supercell of 96 atoms whose images lie 9.6 Å apart. There, at one mean-value k-point, away from Γ, VASP relaxed 130 defect structures with PBEsol, and then, with r²SCAN, the best at each charge that the defect held. A relaxation stops, often at its first step in the second functional, once it is predicted to gain under 4 meV more in the first or 8 meV in the second, and that gain is counted. One that runs out of steps may have up to 50 meV left. The size correction (after Kumagai and Oba) uses a static permittivity of 7.7 to 8.3 by axis. Each of three sites of Al had its own search through the charges. The numbers here are for the site Al4, on which the defect costs least in r²SCAN, to within 0.05 eV, at a charge of 0. Of the four sites that Al has, only three were calculated.", "VASP then relaxed the perfect cell and five of the defect's structures in HSE06, on the same lattice. The perfect cell's atoms moved by up to 0.01 Å, which gained 0.01 eV, and the defect's structures were given the same moves beforehand. The valence-band top is the perfect cell's highest level, moved by r²SCAN's step from its k-point to the true top. The gap of 7.72 eV is HSE06's by our DFT code on r²SCAN's structure, plus the 0.02 eV by which relaxing widened it at the cell's k-point.", "With r²SCAN, VASP also relaxed the states that are stable or nearly so in a larger supercell, of 224 atoms whose images lie 13.2 Å apart, and corrected them likewise. That changed their energies by −0.01 eV at +1, −0.01 eV at 0, +0.02 eV at −1 and −0.04 eV at −3. HSE06 wasn't run in that cell, and its energies at those charges are given the same changes.", "As the Fermi level rises through the gap, the defect's charge goes from +1 to 0, then −1. (+1/0) lies 3.41 eV above the valence-band top and 4.31 eV below the conduction-band bottom. (0/−1) lies 6.03 eV above the valence-band top and 1.69 eV below the conduction-band bottom.", "Counting from the valence-band top, the study from r²SCAN's energies, in HSE06's gap of 7.70 eV on r²SCAN's structure, has (+1/0) at 3.89 eV; (0/−1) at 6.19 eV.", "At a charge of +1, it has 6 O at 1.90 to 1.98 Å, where Al had 6 O at 1.88 to 1.94 Å. At a charge of 0, with one unpaired electron and 97% of the atoms' spin on one Ti, it has 6 O at 1.98 to 2.04 Å, where Al had 6 O at 1.88 to 1.94 Å. At a charge of −1, with two unpaired electrons and 97% of the atoms' spin on one Ti, it has 6 O at 2.06 to 2.13 Å, where Al had 6 O at 1.88 to 1.94 Å.", "The defect's own relaxation in HSE06 gained 0.01 eV at +1, 0.01 eV at 0, 0.01 eV at −1, 0.02 eV at −2 and 0.06 eV at −3.", "At a charge of +1 the defect can capture an electron from the conduction-band bottom, which frees 4.31 eV. The atoms then move, by 1.2 amu^½ Å in mass-weighted distance, and give 1.28 eV to phonons, so the emission peaks at 3.03 eV. Of that relaxation, 0.44 eV is the correction for the cell's size, mostly for the ions' polarisation beyond it. The motion and its forces are only those within the cell. By the forces that set off that motion, the phonons' mean energy is 99 meV, and so the Huang–Rhys factor is 13. That makes the band 0.84 eV wide at half its height in the cold, and 0.85 eV at 300 K. The two states' parabolas cross 1.8 eV up, which is the classical barrier to capture without light. Any error in HSE06's gap passes into these energies. Stiff modes rule the phonons' mean energy, so the Huang–Rhys factor is a lower bound. This isn't the light of a transition within Ti's own d or f shells, which wasn't calculated. In our one test, HSE06 put the emission of C in GaN 0.6 eV too low.", "The levels on the other sites are only for information, and are from r²SCAN's energies in the first supercell, counted from HSE06's valence-band top. On Al3 it costs 0.16 eV more in mid-gap, and has (+1/0) at 4.09 eV; (0/−1) at 6.32 eV; (−1/−2) at 7.66 eV. On Al1 it costs 0.17 eV more in mid-gap, and has (+1/0) at 3.95 eV; (0/−1) at 6.18 eV.", "HSE06 often makes so wide a gap too narrow, by a few tenths of an eV or, in the widest, by over 2 eV, so levels may lie further from one edge or both than is given, and one just inside the true gap may be missed."]}, "run_times": {"this_property": ["Our DFT code, r²SCAN single point (32 atoms, 36 k-points): 6 s on 16 vCPUs (AMD EPYC).", "Our DFT code, HSE06 single point with band energies (32 atoms, 24 k-points, bands at 5 k-points): 2.2 min on 16 vCPUs (AMD EPYC).", "Our DFT code, r²SCAN single point with band energies (32 atoms, 72 k-points, bands at 4 k-points): 13 s on 16 vCPUs (AMD EPYC).", "Our DFT code, r²SCAN DFPT Γ-point phonons, permittivity and Born charges with their ground state (32 atoms, 36 k-points, further k-points of its own for the field's response): 88 s on 16 vCPUs (AMD EPYC).", "pydefect, finite-size charge corrections, 141 runs: 2 to 3 s each on 4 vCPUs, summing to 5.5 min.", "Its runs, timed or not, include those on the perfect crystal, and the semilocal search for the defect's structures."]}}